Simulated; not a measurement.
{"formula": "Ba3FeTa2O9", "space_group": "C2/m", "property": "effective masses", "method": {"name": "r²SCAN+U without spin–orbit coupling or phonons, as the bare bands' conductivity masses, averaged over each edge's carriers at 300 K", "program": "The DFT code and BoltzTraP2 26.3.1"}, "notes": ["A carrier's mass is the harmonic mean over directions.", "The distance to the next band is the least at one k-point, among the states within 0.1 eV of the edge.", "The masses are averaged over magnetic domains.", "Spin–orbit coupling on its heavy atoms can change the masses markedly.", "The moments are held in their order, which a real crystal may have lost at 300 K. Another order, even of nearly the same energy, can halve or double a heavy mass.", "Values are capped at 50 mₑ. A heavier mass is only rough, and the interpolation's noise can make it far too light.", "These masses can depend strongly on the U, and with the same U two codes differed by a quarter in one of our tests. Real carriers in such a crystal may hop as small polarons, which are left out.", "The remaining notes are on the crystal's structure and ground state.", "In our tests on oxides, the gap in r²SCAN with a U missed measured ones by 0.5 eV on average, and was about as often too wide as too narrow.", "r²SCAN+U can choose the wrong magnetic order, or give one to a crystal that really has none.", "With a U, an order of the d orbitals can distort a crystal far more than it really does."], "caution": "Some of these results are doubtful; see the notes after them.", "structure": {"cell": {"a": 10.09, "b": 5.759, "c": 7.159, "beta": 90.31}, "sites": [["Ba", "2a", 0, 0, 0], ["Ba", "4i", 0.3346, 0, 0.6615], ["Fe", "2c", 0, 0, 0.5], ["Ta", "4i", 0.3334, 0, 0.174], ["O", "2b", 0, 0.5, 0], ["O", "4e", 0.25, 0.25, 0], ["O", "4i", 0.1751, 0, 0.3213], ["O", "8j", 0.0858, 0.2572, 0.6786]], "relaxed_in": "r²SCAN+U (U = 2.5 eV on Fe)", "starting_structure": "a calculated one, made by putting other elements into a structure from the Materials Project or the Crystallography Open Database and relaxing it with the learned potential PET-OMat"}, "values": {"electron_mass_mₑ": 0.93, "electron_masses_by_direction_mₑ": {"along b": 0.8, "at 14° from [101]": 0.85, "at 21° from c": 1.3}, "electron_density_of_states_mass_mₑ": 0.89, "effective_density_of_conduction_states_at_300_K_per_cm3": 2.1e+19, "distance_to_the_next_conduction_band_of_its_spin_eV": 0.1, "hole_mass_mₑ": 8.2, "hole_masses_by_direction_mₑ": {"at 2° from a": 3.8, "along b": 12, "at 2° from the normal to the ab plane": "over 50"}, "hole_density_of_states_mass_mₑ": 11, "effective_density_of_valence_states_at_300_K_per_cm3": 9.6e+20, "distance_to_the_next_valence_band_of_its_spin_eV": 1.27}, "ground_state": {"method": "r²SCAN+U", "program": "dft", "energy_above_hull_meV_per_atom": 0, "magnetic_order": "antiferromagnetic"}, "notes_on_the_results": {"notes": ["Holes: 3.76 mₑ at 2° from a, 11.5 along b and 68 at 2° from the normal to the ab plane, with a harmonic mean of 8.16. Their density-of-states mass, with all bands and valleys, is 11.4 mₑ. At the edge's own wavevector, the next band of its spin lies 1.39 eV lower. Among the states within 0.1 eV of the edge, that vertical distance falls to about 1.27 eV.", "The magnetic cell is twice as large as the crystal's primitive cell. That folds the bands, so the next band can be the same one, brought from another wavevector.", "The remaining notes are on the crystal's structure and ground state.", "The crystal's structure is within 0.1 Å of space group P-3m1.", "The crystal's relaxation began in space group P-3m1 with 15 atoms in the primitive cell, and didn't keep that symmetry.", "The lowest calculated mixture of competing phases rests on the fitted energy of Fe, with which that metal's compounds are usually off by 0.1 eV for each of its atoms, and seldom by over 0.3. Alloys and other metal-rich compounds of Fe are left out in r²SCAN+U, and one of them might lower the mixture."], "on_the_method": {"known_error": "We have no test on magnets or on bands as narrow as its holes', whose masses depend strongly on the functional and the U, and whose real carriers often hop as small polarons."}}, "run_times": {"this_property": ["r²SCAN+U single point with band energies, 5 runs (30 atoms, 120 k-points, spin-polarised): from 64 s (bands at 61 k-points) to 2.6 min (bands at 320 k-points) on 16 vCPUs (AMD EPYC), summing to 9.5 min.", "BoltzTraP2, band interpolation and Boltzmann transport (30 atoms, 6 bands, 587 irreducible k-points): 6 s on 4 vCPUs (AMD EPYC).", "Together these used 2.5 vCPU-hours."]}}